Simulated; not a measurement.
{"material": "Pm-3m SmRh(111) on R-3m SrSn₂As₂(0001)", "family": "joints between two conductors", "design": {"substrate": "SrSn2As2", "film": "SmRh", "fit": 1}, "method": "One abrupt interface between two stoichiometric slabs in vacuum, at 0 K, with the film strained to the substrate. Indices are on the axes of each space group's standard setting. Each crystal was relaxed beforehand in r²SCAN+rVV10 in VASP. The learned potential PET-MAD ranked its faces and endings, and with D3 chose the arrangement, and but for magnetic metals and some other magnets set the film's thinning and inner displacements and each slab's far face, which DFT holds as they are. r²SCAN+rVV10 in our DFT code (PAW, 480 eV, dipole correction) relaxed up to 6 Å on each side of the interface, and the same atoms of each slab alone, for up to three pairs of endings. The values are those of the pair with the highest work of separation less the cost of its two cuts, which is the potential's less what the bare slabs gain in DFT.", "check_against_measurements": {"summary": "The works were compared with published values for 30 pairs. The 6 pairs of solid elements, whose values rest on estimated surface energies, were 0.27 J/m² off (root mean square), but the 24 of a metal on a carbide, nitride or boride, mostly measured as liquid drops and then raised by 28% (the median by which the solid metals' calculated surface energies exceed their liquids' measured surface tensions), were 1.3 J/m² too high on average, and their differences hardly beat predicting none (1.15 against 1.26 J/m²). The work functions of 41 faces, nearly all of elements, were 0.31 eV off, and 0.11 eV too low on average. Works between other compounds, and the distance, are unchecked. About a fifth of the library was added after this comparison: most of its magnets, ordered alloys and semimetals, every crystal of over 24 atoms, and those with Pr, Nd or a noble gas.", "properties": {"work of separation": {"bar": "missed, with an error in a change of 1.18 J/m², against a bar of 0.45 and 1.44 for predicting no change", "least_change_taken_as_resolved": "1.45 J/m²"}, "contact potential": {"bar": "missed, with an error in a change of 0.41 eV, against a bar of 0.30 and 0.82 for predicting no change", "least_change_taken_as_resolved": "0.45 eV"}}}, "known_limit": "Where our DFT code holds a lanthanide's 4f shell in the core, it uses pslibrary's PAW files with an added f projector. That projector was set by agreement with VASP, so a repeat in VASP isn't wholly independent.", "warnings": ["The 4f electrons of Sm are held in the core, as for a trivalent atom, by pslibrary's PAW files with an added f projector that was set by agreement with VASP.", "Nothing tests how far the two crystals would react in time, or whether this interface could be grown. Other faces, endings or oxygen contents can give very different values."], "caution": "Some of these results are doubtful; see the notes after them.", "substrate": {"formula": "SrSn2As2", "space_group": "R-3m", "lattice_lengths_A": [4.23, 4.23, 26.685], "face": "(0001)", "cells_in_the_ending": 1, "outer_planes_before_relaxing": "Sn, As at 1.4 Å", "on_the_relaxed_bare_face": "each element's outermost atom lies at a depth of 0.0 Å for Sn, 1.4 Å for As and 3.4 Å for Sr", "bare_work_function_eV": 3.79}, "film": {"formula": "SmRh", "space_group": "Pm-3m", "lattice_lengths_A": [3.468, 3.468, 3.468], "face": "(111)", "cells_in_the_ending": 1, "outer_planes_before_relaxing": "Rh, Sm at 1.0 Å, Rh at 2.0 Å", "on_the_relaxed_bare_face": "each element's outermost atom lies at a depth of 0.0 Å for Rh and 0.3 Å for Sm", "note": "The lattice lengths are the unstrained crystal's, and the bare levels the strained film's.", "bare_work_function_eV": 3.78}, "fit": "3 cells of SmRh(111) on 4 of SrSn₂As₂(0001), with [11-2] along [1-210], in 62.0 Å² and 76 atoms; the film is strained by −0.4% and −0.4% in the plane and +0.6% along its normal", "values": {"work_of_separation_J_per_m2": 2.0, "shortest_distance_across_A": 2.53, "contact_potential_eV": -0.01}, "standard_errors": {"contact_potential_eV": 0.19}, "definitions": {"work_of_separation_J_per_m2": "The energy to part the interface into two relaxed slabs, with the film still strained.", "shortest_distance_across_A": "The shortest distance between an atom of the substrate and one of the film.", "contact_potential_eV": "The film's work function less the substrate's, on the bare faces that join.", "standard_errors": "Rough allowances for tied endings, a field in a slab, charge in r²SCAN's bands or a semimetal's gap on the k-mesh. They aren't statistical, and leave out the method's own error."}, "search": ["the learned potential PET-MAD, with D3's dispersion, relaxed 32 placings of 2 pairs of endings, and has a work of separation of 2.14 J/m² for this one", "SrSn₂As₂ ends, before relaxing and in one cell of its face, in Sn, As at 1.4 Å", "SmRh ends, before relaxing and in one cell of its face, in Rh, Sm at 1.0 Å, Rh at 2.0 Å", "the potential has no spin, and was given Y in place of Sm"], "other_endings": ["in the same DFT with SmRh ending in Sm, Rh at 1.0 Å, Sm at 2.0 Å, which ranks 0.77 J/m² behind: contact potential −1.23 eV and work of separation 1.24 J/m², with a bare work function of 2.56 eV for SmRh and Rh–Sn nearest across (its joined cell's furthest atom, of Sn, moved 0.85 Å)"], "bonding": "shortest distance across 2.53 Å (Rh–As, the film's atom first); contacts within 1.17 times their covalent radii and 0.7 Å of both atoms' shortest: Rh–As 1.6 per nm² at 2.53 Å, Rh–Sn 16.1 per nm² at 2.56–2.80 Å, Sm–Sn 9.7 per nm² at 3.12–3.39 Å, Sm–As 1.6 per nm² at 3.44 Å", "structure": {"cell_A": [[8.46, 0.0, 0.0], [-4.23, 7.326, 0.0], [0.0, 0.0, 40.96]], "symbols": "Sn As Sr As Sn Sn As Sr As Sn Sn As Sr As Sn Sn As Sr As Sn Sn As Sr As Sn Sn As Sr As Sn Sn As Sr As Sn Sn As Sr As Sn Sm Rh Sm Rh Sm Rh Sm Rh Sm Rh Sm Rh Sm Rh Sm Rh Sm Rh Sm Rh Sm Rh Sm Rh Sm Rh Sm Rh Sm Rh Sm Rh Sm Rh Sm Rh", "substrate_atoms": 40, "positions_from_the_learned_potential_A": [[-0.0, 2.44, 6.65], [-0.0, 0.0, 8.04], [2.11, 1.22, 9.97], [0.0, 2.44, 11.94], [2.11, 3.66, 13.3], [2.11, 1.22, 15.54], [0.0, 2.44, 16.89], [-4.18, 7.32, 18.71], [2.29, 1.48, 21.61], [0.55, 3.29, 22.95], [-2.12, 6.11, 6.65], [-2.12, 3.67, 8.04], [-0.0, 4.89, 9.97], [-2.11, 6.11, 11.94], [-0.0, 7.33, 13.3], [0.0, 4.88, 15.54], [-2.11, 6.11, 16.89], [-2.11, 3.66, 18.72], [-0.31, 4.98, 20.91], [4.79, 5.63, 23.14], [4.23, 2.44, 6.65], [4.23, 0.0, 8.04], [6.34, 1.22, 9.97], [4.23, 2.44, 11.94], [6.34, 3.66, 13.3], [6.34, 1.22, 15.54], [4.23, 2.44, 16.89], [4.2, 0.03, 18.91], [6.61, 1.21, 20.62], [4.81, 2.57, 21.91], [2.11, 6.11, 6.65], [2.11, 3.67, 8.04], [4.23, 4.89, 9.97], [2.11, 6.11, 11.94], [4.23, 7.33, 13.3], [4.23, 4.88, 15.54], [2.11, 6.11, 16.89], [1.98, 3.62, 19.03], [4.27, 4.96, 20.58], [1.93, 6.14, 21.62], [4.72, 5.73, 34.31], [3.31, 3.28, 33.29], [1.9, 5.73, 32.41], [4.72, 5.72, 31.52], [3.32, 3.29, 30.47], [1.91, 5.73, 29.56], [4.74, 5.72, 28.58], [3.33, 3.26, 27.55], [1.92, 5.69, 26.7], [4.71, 5.73, 25.78], [3.41, 3.0, 24.66], [2.15, 5.34, 24.04], [4.72, 0.84, 34.31], [-0.92, 5.72, 33.29], [1.9, 0.84, 32.41], [4.72, 0.84, 31.52], [-0.91, 5.73, 30.47], [1.91, 0.84, 29.56], [4.72, 0.86, 28.57], [-0.91, 5.74, 27.52], [1.83, 0.79, 26.63], [4.76, 0.78, 25.83], [-0.72, 5.98, 24.34], [1.53, 0.65, 23.8], [0.49, 3.29, 34.31], [7.54, 0.84, 33.29], [6.13, 3.28, 32.41], [0.49, 3.28, 31.52], [7.55, 0.84, 30.47], [6.14, 3.29, 29.56], [0.49, 3.27, 28.55], [7.54, 0.85, 27.52], [6.21, 3.35, 26.61], [0.51, 3.28, 25.65], [7.29, 0.82, 24.4], [6.36, 3.52, 23.91]], "relaxed_positions_A": [[-0.0, 2.44, 6.65], [-0.0, 0.0, 8.04], [2.11, 1.22, 9.97], [0.0, 2.44, 11.94], [2.11, 3.66, 13.3], [2.11, 1.22, 15.54], [0.0, 2.44, 16.89], [-4.17, 7.32, 18.74], [2.37, 1.39, 21.6], [0.49, 3.27, 22.96], [-2.12, 6.11, 6.65], [-2.12, 3.67, 8.04], [-0.0, 4.89, 9.97], [-2.11, 6.11, 11.94], [0.0, 7.33, 13.3], [0.0, 4.88, 15.54], [-2.11, 6.11, 16.89], [-2.1, 3.64, 18.72], [-0.28, 4.92, 20.87], [4.74, 5.7, 23.21], [4.23, 2.44, 6.65], [4.23, 0.0, 8.04], [6.34, 1.22, 9.97], [4.23, 2.44, 11.94], [6.34, 3.66, 13.3], [6.34, 1.22, 15.54], [4.23, 2.44, 16.89], [4.22, 0.03, 18.97], [6.65, 1.23, 20.68], [4.81, 2.6, 21.94], [2.11, 6.11, 6.65], [2.11, 3.67, 8.04], [4.23, 4.89, 9.97], [2.11, 6.11, 11.94], [4.23, 7.33, 13.3], [4.23, 4.88, 15.54], [2.11, 6.11, 16.89], [2.03, 3.57, 19.06], [4.33, 4.97, 20.58], [1.97, 6.08, 21.6], [4.7, 5.75, 34.53], [3.29, 3.31, 33.52], [1.88, 5.75, 32.64], [4.7, 5.75, 31.75], [3.29, 3.31, 30.7], [1.88, 5.75, 29.78], [4.68, 5.74, 28.73], [3.29, 3.3, 27.65], [1.82, 5.71, 26.76], [4.59, 5.76, 25.83], [3.39, 2.96, 24.69], [2.13, 5.27, 24.02], [4.7, 0.87, 34.53], [-0.94, 5.75, 33.52], [1.88, 0.87, 32.64], [4.7, 0.87, 31.75], [-0.94, 5.75, 30.7], [1.88, 0.87, 29.78], [4.7, 0.91, 28.71], [-0.96, 5.76, 27.72], [1.79, 0.78, 26.69], [4.69, 0.82, 25.93], [-0.66, 6.2, 24.04], [1.37, 0.76, 23.84], [0.47, 3.31, 34.53], [7.52, 0.87, 33.52], [6.11, 3.31, 32.64], [0.47, 3.31, 31.75], [7.52, 0.87, 30.7], [6.11, 3.31, 29.78], [0.47, 3.27, 28.69], [7.49, 0.87, 27.6], [6.21, 3.44, 26.64], [0.48, 3.28, 25.65], [7.11, 0.86, 24.35], [6.36, 3.67, 23.89]], "largest_force_eV_per_A": 0.053}, "notes_on_the_results": {"warnings": ["SrSn₂As₂ has few states at its Fermi level, which its faces, strain or doping can therefore move, and it's calculated without spin–orbit coupling. On this k-mesh its slab shows a gap of 0.38 eV, within which that level is unsure, and the standard errors allow half of it.", "The joined cell has rearranged, moving an atom of Sn in SrSn₂As₂ by 1.9 Å, and another search could end elsewhere.", "The crystals have begun to react or mix, and the values include that. These atoms have lost at least half of their shortest bonds to their own crystal, and are bonded to the other: 1 Sn of SrSn₂As₂ (from As to Rh)."]}, "run_times": ["structure search with the learned potential PET-MAD and D3 (76 atoms): 159 s on 16 vCPUs (AMD EPYC).", "r²SCAN+rVV10 relaxation of a slab in our DFT code, 5 runs (36 to 76 atoms): 35 to 225 s each on 16 vCPUs (Intel Xeon).", "r²SCAN+rVV10 single point of a slab in our DFT code, 2 runs (76 atoms): 249 to 290 s each on 60 vCPUs (AMD EPYC, Intel Xeon).", "r²SCAN+rVV10 single point of a slab in our DFT code, 3 runs (36 to 40 atoms): 71 to 251 s each on 16 vCPUs (Intel Xeon)."]}